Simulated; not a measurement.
{"formula": "CrPd3Cu", "space_group": "C2/c", "property": "plasma frequency and Fermi velocity", "method": {"name": "r²SCAN", "program": "The DFT code and BoltzTraP2 26.3.1", "known_error": "In our tests on 28 metals, its plasma frequencies missed the measured ones by 13% in the median and were mostly too high, most of all in the magnets Fe and FeSn, at 1.7 and 2.6 times the measured."}, "notes": ["BoltzTraP2 interpolated the bands from 9192 irreducible k-points. The sums over the Fermi surface are at 300 K, without spin–orbit coupling. The plasma frequency is Drude's, unscreened. All electrons are taken to have one mean free path λ, which isn't calculated. Correlations that make electrons heavier are left out.", "These are the figures of the magnetic order that is given, and can change much with that order.", "The remaining notes are on the crystal's structure and ground state.", "r²SCAN puts the magnetic metals Cr, Fe and Co too low in energy beside many of their compounds, so one that has been made can seem unstable, most of all where that element is among its competing phases.", "A non-collinear magnetic order, of which none was calculated, may be lower.", "r²SCAN can give a metal moments that are too large, or that the real one lacks, and can choose the wrong order."], "structure": {"cell": {"a": 4.624, "b": 13.855, "c": 4.609, "beta": 106.33}, "sites": [["Cr", "4e", 0, 0.1505, 0.25], ["Pd", "4e", 0, 0.5534, 0.25], ["Pd", "4e", 0, 0.7497, 0.25], ["Pd", "4e", 0, 0.9454, 0.25], ["Cu", "4e", 0, 0.3518, 0.25]], "relaxed_in": "r²SCAN", "starting_structure": "a calculated one from the Alexandria database"}, "values": {"plasma_frequency_eV": 3.07, "rms_fermi_velocity_1e5_m_per_s": 2.65, "resistivity_times_mean_free_path_1e-16_ohm_m2": 16.5, "lowest_plasma_frequency_eV": 2.53, "highest_plasma_frequency_eV": 3.88, "resistivity_times_mean_free_path_along_best_axis_1e-16_ohm_m2": 11.4, "resistivity_times_mean_free_path_along_worst_axis_1e-16_ohm_m2": 21.8}, "ground_state": {"method": "r²SCAN", "program": "dft", "energy_above_hull_meV_per_atom": 23, "magnetic_order": "antiferromagnetic"}, "notes_on_the_results": {"notes": ["The plasma frequency is 3.88 eV along [101], 2.62 along [10−1] and 2.53 along b, with a root mean square of 3.07. On their own k-mesh, these sums have 0.73 states per eV and atom at the Fermi level.", "The resistivity times λ is 11.4 × 10⁻¹⁶ Ω m² along [101], 21.0 along b and 21.8 along [10−1], with a harmonic mean of 16.5."]}, "run_times": {"this_property": ["r²SCAN single point with band energies, 39 runs (10 atoms, 675 k-points, spin-polarised): from 42 s (bands at 180 k-points) to 2.3 min (bands at 437 k-points) on 16 vCPUs, summing to 52 min.", "BoltzTraP2, band interpolation and Boltzmann transport, 3 runs (10 atoms, 16 bands): from 6 s (180 irreducible k-points) to 16 s (1,175 irreducible k-points) on 4 vCPUs (Intel Xeon), summing to 30 s.", "BoltzTraP2, band interpolation and Boltzmann transport, 2 runs (10 atoms, 16 bands): 43 s (3,248 irreducible k-points) and 8.5 min (9,192 irreducible k-points) on 32 vCPUs (AMD EPYC).", "Together these used 19 vCPU-hours."]}}